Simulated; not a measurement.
{"formula": "HfPdAl", "space_group": "P-62c", "property": "optical response and colour of a metal", "method": {"name": "r²SCAN", "program": "dft", "known_error": "In our tests on 21 metals, its reflectance near 633 nm missed the measured one by 4 percentage points in the median, but by 19 to 28 in copper, TiN and AuAl₂, and in an earlier test by 38 in VN."}, "notes": ["The spectrum is that of independent particles, without local fields or spin–orbit coupling. The free electrons' damping isn't calculated, but taken as 0.1 eV. The transitions between bands are smeared by 0.1 eV, and their lifetimes, which would smooth peaks and dips, are left out.", "A reflectance is a flat surface's at normal incidence, and the colour is that of its mirror reflection in daylight. They and ε are means over polarisations. The film is free-standing and has that mean ε, and the sunlight is AM1.5G. The sphere is far smaller than the wavelength, and a value for a range is a mean over photon energy.", "The lowest plasmon is taken as the first energy at which ε₁ rises through zero with an ε₂ under 2, or under 5 if that zero is sharp. The strongest peak of energy loss can lie far higher. Over 8 eV ε₁ often grazes zero, so the plasmon can be many eV wide, and another zero could have counted. Its energy hasn't been tested against measurement."], "values": {"unscreened_plasma_energy_of_free_electrons_eV": 2.05, "least_unscreened_plasma_energy_over_polarisations_eV": 1.22, "polarisation_of_plasmon_and_onset": "along c", "lowest_plasmon_eV": 16.25, "interband_onset_eV": null, "reflectance_percent": {"450 nm": 54, "550 nm": 58, "633 nm": 55, "650 nm": 55}, "permittivity_at_633_nm": {"ε1": 4.9, "ε2": 26}, "interband_ε2": {"0.5 eV": 33, "0.75 eV": 40, "1 eV": 32, "1.25 eV": 31, "1.5 eV": 31, "2 eV": 26, "3 eV": 14, "5 eV": 11}, "colour_CIELAB": {"L*": 80, "a*": -2, "b*": 3, "C*": 3}, "sunlight_absorbed_by_an_opaque_piece_percent": 44, "daylight_through_a_10_nm_film_percent": 18, "width_of_hyperbolic_range_eV": 0.0, "absorption_of_a_small_sphere_in_water_um2_per_um3": {"400 to 700 nm": 14, "700 to 1350 nm": 3.8}, "mean_interband_ε2_from_800_to_2500_nm": 33}, "structure": {"cell": {"a": 7.153, "c": 7.02}, "sites": [["Hf", "6h", 0.0193, 0.414, 0.25], ["Pd", "2b", 0, 0, 0.25], ["Pd", "4f", "1/3", "2/3", 0.5286], ["Al", "6g", 0.7415, 0, 0]], "relaxed_in": "r²SCAN", "starting_structure": "a guess, made by putting other elements into another crystal's structure, and relaxing or resizing it with learned potentials"}, "ground_state": {"method": "r²SCAN", "program": "dft", "energy_above_hull_meV_per_atom": 0, "magnetic_order": "none"}, "notes_on_the_results": {"notes": ["The free electrons' plasma energy is 2.05 eV (1.2 across c and 3.1 along c). The plasmon is given for light polarised along c, where the crystal conducts best. That polarisation's ε₁ first rises through zero at 1.01 eV, but with an ε₂ of 29 that is too damped to count as a plasmon. The lowest zero that is sharp, or has little loss, is the plasmon at 16.25 eV.", "Up to 8 eV, the mean ε₂ of the transitions between bands has a local peak of 11 at 5.2 eV. For light polarised along c, the ε₂ of the transitions between bands is already over 1 at 0.3 eV, the lowest energy that is looked at, so no onset is given. A clear window, in which it stays under 1 just above the plasmon, is looked for only where the plasmon lies under 5 eV.", "At 633 nm, depending on the polarisation, it reflects 56% across c and 54% along c, a contrast of 2 points.", "The absorption of a small sphere of it in water has no strong, clear peak between 0.5 and 5 eV, but rises to 41 μm² per μm³ by 5 eV. The sphere's plasmon needs ε₁ near −3.5 and a small ε₂.", "From 2.85 eV to 3.79 eV, ε₁ is negative for one polarisation and positive for another, and that is the widest of several such stretches. But to count as hyperbolic it has to be larger in size than ε₂ in both, and no such range is 0.05 eV wide. Within that stretch it comes nearest at 3.44 eV, where ε is −2.2 + 9.7i across c and 2.5 + 13i along c."]}, "run_times": {"this_property": ["r²SCAN single point with independent-particle optics (18 atoms, 6×6×6 k-mesh, 294 bands, k·p interpolation between the k-points): 4.3 min on 4 vCPUs (Intel Xeon)."]}}